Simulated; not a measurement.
{"formula": "SrGa2O4", "space_group": "P2_1", "property": "point defect", "of": {"defect": "V on Ga's site", "site": ["Ga", "2a", 0.2239, 0.6726, 0.7159]}, "method": {"name": "HSE06 supercell at one k-point, with the atoms held where r²SCAN left them after a search in PBEsol, and corrected for its size", "program": "VASP 6.6.1, with our DFT code for the band gap and the permittivities, and pydefect 0.10.1 for the correction", "known_error": "Twelve levels of V to Ni in five semiconductors, none an oxide or halide, lay 0.2 eV too near the valence band on average and up to 0.75."}, "notes": ["Only the nearest neighbours are listed, so longer bonds may be left out.", "The remaining notes are on the crystal's structure and ground state.", "The gap in r²SCAN is typically 20 to 30% too narrow, by our tests."], "caution": "Some of these results are doubtful; see the notes after them.", "structure": {"cell": {"a": 5.316, "b": 8.984, "c": 8.496, "beta": 93.77}, "sites": [["Sr", "2a", 0.1964, 0, 0.0361], ["Sr", "2a", 0.2459, 0.008, 0.49], ["Ga", "2a", 0.1927, 0.6756, 0.3242], ["Ga", "2a", 0.2239, 0.6726, 0.7159], ["Ga", "2a", 0.2694, 0.3449, 0.2024], ["Ga", "2a", 0.2942, 0.333, 0.8094], ["O", "2a", 0.0627, 0.7931, 0.852], ["O", "2a", 0.0894, 0.4841, 0.7298], ["O", "2a", 0.0961, 0.7361, 0.5201], ["O", "2a", 0.1165, 0.1568, 0.7898], ["O", "2a", 0.3419, 0.4925, 0.3469], ["O", "2a", 0.3694, 0.4075, 0.0103], ["O", "2a", 0.3944, 0.8293, 0.2699], ["O", "2a", 0.4293, 0.1685, 0.2643]], "relaxed_in": "r²SCAN", "starting_structure": "a guess, made by putting other elements into another crystal's structure, and relaxing or resizing it with learned potentials"}, "values": {"host_band_gap_eV": 4.81, "stable_charges": [2, 1, 0], "further_charges_may_be_stable": true, "transition_levels": [{"charges": "+2/+1", "above_valence_band_eV": 2.14, "below_conduction_band_eV": 2.67}, {"charges": "+1/0", "above_valence_band_eV": 3.47, "below_conduction_band_eV": 1.34}]}, "ground_state": {"method": "r²SCAN", "program": "our DFT code", "energy_above_hull_meV_per_atom": 7, "magnetic_order": "none"}, "notes_on_the_results": {"notes": ["Charges from +2 to 0 were calculated, in a supercell of 56 atoms whose images lie 9.7 Å apart. There, at one mean-value k-point, away from Γ, VASP relaxed 17 defect structures with PBEsol, and then, with r²SCAN, the best at each charge that the defect held. A relaxation stops, often at its first step in the second functional, once it is predicted to gain under 4 meV more in the first or 8 meV in the second, and that gain is counted. One that runs out of steps may have up to 50 meV left. The size correction (after Kumagai and Oba) uses a static permittivity of 7.8 to 11.1 by axis. Of three sites it is on the one that is lowest at a charge of +2, by 0.03 and 0.05 eV in PBEsol. Its other charges were started only there, and on another site its levels may differ. Of the four sites that Ga has, only three were calculated.", "VASP then ran HSE06 on three of the defect's structures and on the perfect cell, with the atoms held. Those are the states that were stable in r²SCAN or might become so, with any other spin that lay lowest in PBEsol but that neither of the two could hold, and the hybrid hasn't tested any other charge. The valence-band top is the perfect cell's highest level, moved by r²SCAN's step from its k-point to the true top, and the gap of 4.8 eV is HSE06's by our DFT code.", "As the Fermi level rises through the gap, the defect's charge goes from +2 to +1, then 0. (+2/+1) lies 2.14 eV above the valence-band top and 2.67 eV below the conduction-band bottom. (+1/0) lies 3.47 eV above the valence-band top and 1.34 eV below the conduction-band bottom. No negative state was found to be stable in the gap.", "Counting from the valence-band top, the study from r²SCAN's energies, in the same gap, has (+2/+1) at 2.56 eV; (+1/0) at 3.75 eV.", "At a charge of +2, it has 4 O at 1.73 Å, where Ga had 4 O at 1.84 Å. At a charge of +1, with one unpaired electron and 94% of the atoms' spin on one V, it has 4 O at 1.80 Å, where Ga had 4 O at 1.84 Å. At a charge of 0, with two unpaired electrons and 97% of the atoms' spin on one V, it has 4 O at 1.90 Å, where Ga had 4 O at 1.84 Å.", "At a charge of +2, HSE06 leaves a force of 0.7 eV/Å, net of any in the perfect cell, on an atom, so that state might gain up to some tenths of an eV by relaxing.", "Where V has a partly filled d or f shell, its levels are less sure, since its structures and spins come from semilocal functionals, and a hybrid too can misplace such a shell. No run was made at a negative charge, since the search stops where PBEsol shows no level of the defect's own for more electrons, so such a state isn't ruled out.", "HSE06 often makes so wide a gap too narrow, by a few tenths of an eV or, in the widest, by over 2 eV, so levels may lie further from one edge or both than is given, and one just inside the true gap may be missed.", "The remaining notes are on the crystal's structure and ground state.", "The crystal lies 7 meV per atom above another structure of this formula, one from the Materials Project in space group P2_1/c."]}, "run_times": {"this_property": ["Our DFT code, r²SCAN single point (28 atoms, 24 k-points): 35 s on 4 vCPUs (Intel Xeon).", "Our DFT code, HSE06 single point (28 atoms, 16 k-points): 3.2 min on 16 vCPUs (Intel Xeon).", "Our DFT code, r²SCAN single point with band energies (28 atoms, 54 k-points, bands at 4 k-points): 11 s on 16 vCPUs (AMD EPYC).", "Our DFT code, r²SCAN DFPT Γ-point phonons, permittivity and Born charges with their ground state (28 atoms, 24 k-points, further k-points of its own for the field's response): 6.7 min on 16 vCPUs (Intel Xeon).", "pydefect, finite-size charge corrections, 14 runs: 1 to 3 s each on 4 vCPUs, summing to 28 s.", "Its runs, timed or not, include those on the perfect crystal, and the semilocal search for the defect's structures."]}}